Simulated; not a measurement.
{"formula": "TlPbUCl6", "space_group": "P-31c", "property": "electric field gradients and quadrupole couplings", "method": {"name": "r²SCAN+U (U = 1 eV on uranium)", "program": "dft", "known_error": "In our tests on 74 crystals, none a known magnet or with a U, 83 quadrupole couplings lay typically 10% from the measured ones, but small ones can be far off, and in four salts with nearly degenerate d orbitals Fe's Mössbauer splittings were mostly 1.6 to 3 times too large."}, "notes": ["The gradients are for atoms at rest. Vzz is the tensor's principal value of largest size. A coupling is the size of eQVzz/h, for the isotope's tabulated quadrupole moment Q (Stone, IAEA, INDC(NDS)-0833, 2021).", "Spin–orbit coupling is left out, which can move the gradients at and beside Tl, Pb and U. In our tests it moved some heavy elements' by next to nothing, and Bi's in Bi₂Se₃ by over half.", "We haven't compared a gradient at Tl and Pb with measurement, so the known error doesn't cover it.", "The gradients are those of the magnetic state, whose order, uneven filling of the orbitals or slight distortion can give a site a gradient or an asymmetry that the structure's symmetry forbids. Where it makes a site's atoms differ, the largest is given. An NQR line leaves out the hyperfine field of that order, which would split it.", "The remaining notes are on the crystal's structure and ground state.", "The ground state's moments on uranium are the spins alone, without the orbital moments that spin–orbit coupling brings. The real moments on uranium, and their order, may be quite different, or they may vanish.", "In our tests on UO₂, CeO₂ and CeF₃, the gap in r²SCAN+U was about 1 to 3 eV too narrow (against the measured gaps in Chen and Kaltsoyannis, J. Phys. Chem. C 126, 11426, 2022; Lukens et al., Chemical Science, 2023; and Itoh et al., Journal of Luminescence, 2009).", "With spin–orbit coupling a gap in r²SCAN+U is usually too narrow, so it needn't be nearer the real one than the gap without.", "r²SCAN+U can choose the wrong magnetic order, or give one to a crystal that really has none."], "caution": "The crystal's structure or ground state is in some doubt; see the notes after the results.", "values": {"sites": {"Tl": {"Vzz_1e21_V_per_m2": 1.42, "asymmetry": 0.0}, "Pb": {"Vzz_1e21_V_per_m2": 4.25, "asymmetry": 0.0}, "U": {"Vzz_1e21_V_per_m2": null}, "Cl": {"Vzz_1e21_V_per_m2": -4.79, "asymmetry": 0.51, "Vzz_axis": "at 82° to its shortest bond (to U)", "isotope": "35Cl", "quadrupole_coupling_size_MHz": 9.47, "highest_NQR_line_MHz": 4.94}}}, "structure": {"cell": {"a": 7.464, "c": 13.159}, "sites": [["Tl", "2b", 0, 0, 0], ["Pb", "2c", "1/3", "2/3", 0.25], ["U", "2d", "2/3", "1/3", 0.25], ["Cl", "12i", 0.0125, 0.3707, 0.6324]], "relaxed_in": "r²SCAN+U (U = 1 eV on uranium)", "starting_structure": "a calculated one from the Alexandria database"}, "ground_state": {"method": "r²SCAN+U", "program": "dft", "energy_above_hull_meV_per_atom": 54, "magnetic_order": "ferromagnetic", "kind_of_order_is_decided_in_this_method": false}, "notes_on_the_results": {"notes": ["In 10²¹ V/m², Vzz comes out as +6.63 (asymmetry 0.00) at U. That isn't given as a value, since the f shell may be partly filled, and this calculation can't be relied on for which of its orbitals are filled.", "By Löwdin's projections, Cl's p orbital along the axis of Vzz holds 1.89 electrons, and the two across it 1.78 each on average. These counts move charge from anions to cations, so they compare only between sites with like neighbours, and to about 0.03 electron. In our tests an imbalance of under 0.2 electron followed the gradient poorly.", "The remaining notes are on the crystal's structure and ground state.", "The magnetic order is undecided, since the lowest states are too close to rank with confidence. The spins lie 7.5 Å or more apart and hardly couple, so they would be paramagnetic at all but the lowest temperatures.", "The gap depends on the order: in r²SCAN+U and on the same k-points, another state, with opposed spins and no net moment, has a gap that is 0.05 eV wider.", "The electrons with a U may settle in several states, and this is the lowest that a search found in this cell."]}, "run_times": {"this_property": ["r²SCAN+U single point with electric field gradients (18 atoms, 75 k-points, spin-polarised): 49 s on 16 vCPUs (Intel Xeon).", "r²SCAN+U single point (18 atoms, 75 k-points, spin-polarised): 43 s on 16 vCPUs (Intel Xeon).", "Together these used 25 vCPU-minutes."]}}